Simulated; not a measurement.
{"formula": "Cs2TlSb", "space_group": "P2_1/m", "property": "refractive index and optical absorption", "method": {"name": "r²SCAN+rVV10 by independent particles, moved to HSE06's gap, without excitons, local fields, phonons or spin–orbit coupling", "program": "dft", "known_error": "In our tests on 54 crystals with direct gaps over 1.2 eV, it missed the refractive index measured below the gap by 3% on average, while Abbe numbers were about a quarter too high, and absorption near the edge was often only half the measured."}, "notes": ["If p, d or f levels of Tl and Sb form a band edge, spin–orbit coupling mixes them, which can brighten a weak or forbidden transition, though not one that parity forbids, and can shrink the spread between polarisations.", "Coordinates of k are in the reciprocal axes of the conventional cell.", "The remaining notes are on the crystal's structure and ground state.", "Without spin–orbit coupling, a narrow gap in r²SCAN+rVV10 of a compound of Sb, Te, Hg or Tl can be too wide as well as too narrow."], "caution": "Some of these results are doubtful; see the notes after them.", "structure": {"cell": {"a": 7.74, "b": 4.738, "c": 11.042, "beta": 108.98}, "sites": [["Cs", "2e", 0.2152, 0.25, 0.4244], ["Cs", "2e", 0.7325, 0.25, 0.926], ["Tl", "2e", 0.6488, 0.25, 0.2801], ["Sb", "2e", 0.1569, 0.25, 0.7815]], "relaxed_in": "r²SCAN+rVV10", "starting_structure": "a calculated one from the Alexandria database"}, "values": {"refractive_index_at_long_wavelengths": 2.9, "electronic_permittivity": 8.39, "refractive_index_at_589_nm": 3.11, "refractive_index_at_589_nm_by_polarisation": {"at 39° from c": 2.45, "at 20° from a": 3.19, "along b": 3.66}, "birefringence_at_long_wavelengths": 1.008, "birefringence_at_589_nm": 1.214, "abbe_number": null, "onset_of_direct_absorption_at_1_per_μm_eV": 0.89, "onset_above_band_gap_eV": 0.06, "onset_of_direct_absorption_at_10_per_μm_eV": 1.58, "direct_absorption_at_589_nm_per_μm": 24, "efficiency_of_an_ideal_solar_cell_0.5_μm_thick_by_direct_absorption_percent": 25.0}, "ground_state": {"method": "r²SCAN+rVV10", "program": "dft", "energy_above_hull_meV_per_atom": 23, "magnetic_order": "none"}, "notes_on_the_results": {"notes": ["Every transition is moved up by 0.29 eV, which makes the least direct gap 0.88 eV, as in HSE06. The band gap in HSE06 is 0.83 eV, and without phonons nothing is absorbed between the two.", "The transition across r²SCAN+rVV10's least direct gap, at a point near k = (0.27, 0, −0.27), is weak: its Kane energy 2|p|²/m is 0.21 eV, as a mean over polarisations. The first transition at that point whose mean Kane energy is 1 eV or more lies 0.99 eV higher.", "Some polarisation reaches 1 per μm at 0.88 eV, and at 1.22 eV all of them do, a spread of 0.34 eV. The first polarisation lies at 20° from a and the last at 40° from c, 89° apart.", "Up to 8 eV, the mean ε₂, smoothed by 0.1 eV, has peaks of 7.7 at 1.7 eV, 8.8 at 2.5 eV, 8.5 at 3.5 eV and 3.8 at 7.1 eV.", "Light of 589 nm lies above the direct gap, so the index there is the real part of a complex one, which we haven't tested and which can change fast with the wavelength. The mean index doesn't rise from 656 nm to 486, where it is 3.13 and 2.96, so it has no Abbe number.", "Sunlight (AM1.5G) offers 52.7 mA/cm² above the band gap of 0.83 eV, of which a film 500 nm thick on a mirror, with no reflection at its front, absorbs 49.6. With only the radiative loss of a perfect absorber with that gap, a film's efficiency would be 25.0%.", "Spin–orbit coupling, which is left out, narrows the least direct gap by 0.08 eV, and may move the onsets by as much.", "The onsets share the error of HSE06's gap. In our tests on 27 semiconductors to which it gave under 1 eV, HSE06 missed the measured gap by 0.2 eV on average.", "The remaining notes are on the crystal's structure and ground state.", "The crystal lies 23 meV per atom above another structure of this formula, one built by analogy with a form of Cs₂PbSb, in space group Imm2."]}, "run_times": {"this_property": ["HSE06 single point with band energies (8 atoms, 50 k-points, bands at 9 k-points): 29 s on 32 vCPUs (Intel Xeon).", "r²SCAN+rVV10 single point with independent-particle optics (8 atoms, 96 k-points, 48-point k-mesh for the optics, 109 bands, k·p interpolation between the k-points): 97 s on 4 vCPUs (Intel Xeon).", "r²SCAN+rVV10 single point with independent-particle optics (8 atoms, 96 k-points, 1 k-point for the optics, 16 empty bands): 51 s on 4 vCPUs (Intel Xeon).", "Together these used 25 vCPU-minutes."]}}